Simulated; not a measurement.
{"formula": "Ta6IrSn", "space_group": "Pm-3", "property": "Mössbauer parameters", "of": {"nucleus": "119Sn"}, "method": {"name": "r²SCAN", "program": "dft", "known_error": "In our tests its isomer shifts missed 27 measured ones by 0.12 mm/s on average, and its splittings were typically a quarter off, and too large for tin(II)."}, "notes": ["The parameters are for atoms at rest. Velocities are for the γ ray of 23.87 keV.", "The isomer shift is against CaSnO₃ or SnO₂, from the density at the nucleus by a straight line that is fitted to the measured shifts of 27 sites. How well it ranks similar crystals hasn't been tested.", "The values leave out spin–orbit coupling.", "The remaining notes are on the crystal's structure and ground state.", "r²SCAN puts grey tin, the reference for Sn, about 0.1 eV per atom too far below white tin, the metal (against the real difference in Mehl et al., arXiv:2010.07168). So a metal's formation energy can be about 0.1 eV too high for each Sn atom, as our fit to measured intermetallics also finds, with a wide scatter. That changes its energy above the hull only where elemental Sn is a competing phase."], "values": {"sites": {"Sn": {"isomer_shift_mm_per_s": 1.31, "quadrupole_splitting_mm_per_s": 0}}}, "structure": {"cell": {"a": 5.216}, "sites": [["Ta", "6f", 0.245, 0, 0.5], ["Ir", "1a", 0, 0, 0], ["Sn", "1b", 0.5, 0.5, 0.5]], "relaxed_in": "r²SCAN", "starting_structure": "a calculated one from the Open Quantum Materials Database"}, "ground_state": {"method": "r²SCAN", "program": "dft", "energy_above_hull_meV_per_atom": 62, "magnetic_order": "none"}, "notes_on_the_results": {"notes": ["By Löwdin's projections, Sn's valence shell holds 1.22 s and 3.09 p electrons. These counts move charge from anions to cations, so they compare only between sites with like neighbours, and to about 0.03 electron. In a few test crystals an s electron was worth about +3.6 mm/s of shift, and a p electron −0.4."]}, "run_times": {"this_property": ["r²SCAN single point with electric field gradients (8 atoms, 2,662 k-points): 11 s on 16 vCPUs (AMD EPYC).", "r²SCAN single point with electric field gradients (8 atoms, 1,372 k-points): 19 s on 4 vCPUs (AMD EPYC).", "r²SCAN single point (8 atoms, 686 k-points): 11 s on 4 vCPUs (AMD EPYC).", "Together these used 4.9 vCPU-minutes."]}}